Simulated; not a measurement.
{"material": "amorphous Be₀.₆Zr₀.₄O₁.₄ on InP", "family": "amorphous insulators on silicon, germanium and other cubic channels", "design": {"channel": "InP", "host": "Be", "guest": "Zr", "share": 0.4, "nitrogen": 0}, "what": "one cell of amorphous Be₀.₆Zr₀.₄O₁.₄", "formula": "Be30Zr20O70", "method": "Quenched from the melt with the learned potential PET-MAD, which also gave the vibrations, and relaxed with its cell in r²SCAN (our DFT code). The gap with vibrations is from one snapshot, so its difference from the gap at rest is noisy. A gap is at Γ. It passes over one filled level for every 20 anions, and up to as many empty ones that are spread over fewer than ten atoms. The optical permittivity is from r²SCAN in VASP.", "check_against_measurements": {"summary": "This method failed its check, against internal photoemission from one group on 12 channels and photoemission from seven groups on silicon. Between channels, a change in the insulator's conduction edge over the channel's valence edge was 0.68 eV off (root mean square), where 0.5 was allowed and predicting no change gives 0.70. A change of insulator was 0.69 eV off for electrons, against 0.64, and 0.87 for holes, against 0.92. Without silica, both were about twice as far off as predicting no change. Against internal photoemission, the conduction edges of insulators other than silica lay 0.5 eV too low on silicon, on average, and 0.5 eV too high on germanium. Barriers for holes were 0.7 eV too high on average, and Al₂O₃'s and HfO₂'s on silicon 0.9 to 2.3 eV too high. Nine of the alloy channels weren't compared, SiGe among them. The channel's gap, which the barrier for electrons subtracts, is unchecked, as are the density, the permittivity and the bonds.", "properties": {}}, "caveats": ["By our own rule, a cell is partly crystallised if its cations' strongest Bragg peak is over half a perfect crystal's. Glassy ones have 0.15 to 0.4 of it, and some lie between.", "The hybrid's gaps of these glasses can miss those of real films by about 2 eV either way. Silica's is 9.9 eV against a measured 8.9 (Afanas'ev and Stesmans, 2000)."], "quench_ps": 15.0, "partly_crystallised": false, "density_g_cm3": 3.948, "optical_permittivity_zz": 3.57, "gap_ev": {"r2scan": 4.303, "hse06": 5.42, "dielectric_dependent_pbe0": 6.488, "dielectric_dependent_pbe0_with_vibrations": 6.118}, "cations": {"Be": {"anions_around": 3.467, "median_bond_angstrom": 1.591}, "Zr": {"anions_around": 6.6, "median_bond_angstrom": 2.163}}, "largest_force_left_ev_angstrom": 0.052, "structure_from_learned_potential": {"lattice_angstrom": [[11.086, 0.0, 0.0], [0.0, 11.086, 0.0], [0.0, 0.0, 11.086]], "sites_fractional": [["O", 0.6313, 0.0966, 0.1729], ["O", 0.9429, 0.6003, 0.5144], ["O", 0.7176, 0.3058, 0.8011], ["O", 0.5829, 0.7173, 0.9754], ["Be", 0.335, 0.4843, 0.9226], ["O", 0.1946, 0.0617, 0.2114], ["Be", 0.3823, 0.4574, 0.3197], ["O", 0.3594, 0.2736, 0.6279], ["Be", 0.7022, 0.787, 0.9383], ["O", 0.1854, 0.1041, 0.5653], ["O", 0.6782, 0.5468, 0.3568], ["O", 0.1226, 0.3153, 0.0987], ["Be", 0.5222, 0.7326, 0.6261], ["O", 0.2853, 0.9679, 0.4093], ["Be", 0.6203, 0.2448, 0.182], ["O", 0.3773, 0.0428, 0.7534], ["Be", 0.486, 0.3138, 0.9944], ["Be", 0.6911, 0.6039, 0.0145], ["Be", 0.6145, 0.2071, 0.8051], ["Be", 0.405, 0.0567, 0.3742], ["Zr", 0.0243, 0.7684, 0.5812], ["Zr", 0.2628, 0.2228, 0.1657], ["Zr", 0.8382, 0.5267, 0.2376], ["Be", 0.176, 0.7487, 0.2992], ["O", 0.0822, 0.8832, 0.2701], ["Be", 0.6077, 0.9934, 0.2673], ["Zr", 0.5505, 0.0964, 0.0067], ["O", 0.3745, 0.6165, 0.8598], ["Be", 0.4199, 0.7014, 0.2294], ["O", 0.9304, 0.8287, 0.7311], ["O", 0.0436, 0.7016, 0.9287], ["Be", 0.3675, 0.8803, 0.3312], ["O", 0.1452, 0.6813, 0.1738], ["O", 0.4706, 0.9359, 0.9661], ["Zr", 0.2813, 0.6967, 0.712], ["O", 0.6347, 0.29, 0.0391], ["Zr", 0.9023, 0.5613, 0.8993], ["Be", 0.7297, 0.0073, 0.7741], ["O", 0.1007, 0.2301, 0.3463], ["O", 0.893, 0.3967, 0.6057], ["O", 0.835, 0.8181, 0.5143], ["O", 0.6011, 0.3103, 0.3046], ["Zr", 0.8972, 0.8877, 0.2372], ["Be", 0.3752, 0.9426, 0.8577], ["O", 0.6706, 0.9525, 0.6426], ["O", 0.4275, 0.2136, 0.0876], ["O", 0.0465, 0.0094, 0.8516], ["O", 0.1452, 0.3571, 0.5566], ["O", 0.6269, 0.7203, 0.5428], ["O", 0.9305, 0.1851, 0.5307], ["O", 0.1353, 0.2279, 0.7459], ["Be", 0.5941, 0.063, 0.5861], ["Zr", 0.694, 0.7353, 0.3807], ["O", 0.4453, 0.5511, 0.2312], ["O", 0.4073, 0.417, 0.4488], ["O", 0.3201, 0.7575, 0.3122], ["O", 0.3074, 0.5223, 0.6489], ["O", 0.721, 0.9215, 0.3274], ["O", 0.9422, 0.509, 0.0868], ["Zr", 0.8235, 0.011, 0.495], ["Zr", 0.3224, 0.9636, 0.5957], ["Be", 0.4818, 0.8073, 0.0229], ["Zr", 0.7636, 0.2683, 0.6269], ["O", 0.0104, 0.9632, 0.5388], ["Zr", 0.9941, 0.3392, 0.4423], ["O", 0.4014, 0.7917, 0.6047], ["Be", 0.1465, 0.0306, 0.9509], ["O", 0.1834, 0.8494, 0.6395], ["O", 0.2205, 0.1442, 0.9667], ["O", 0.4855, 0.2331, 0.8682], ["O", 0.8299, 0.6102, 0.7226], ["O", 0.6898, 0.1326, 0.4908], ["O", 0.2492, 0.5411, 0.0321], ["O", 0.8062, 0.7096, 0.9816], ["Zr", 0.5041, 0.2551, 0.4611], ["O", 0.0044, 0.4366, 0.8361], ["Be", 0.3491, 0.4133, 0.5752], ["Be", 0.5872, 0.5814, 0.2401], ["Be", 0.3741, 0.4863, 0.1213], ["Zr", 0.2232, 0.7273, 0.0122], ["O", 0.8331, 0.377, 0.3458], ["O", 0.7328, 0.4971, 0.9305], ["O", 0.2894, 0.4079, 0.2254], ["Be", 0.5073, 0.6645, 0.8615], ["Zr", 0.1417, 0.4398, 0.7226], ["O", 0.2551, 0.3826, 0.8552], ["Be", 0.8791, 0.5335, 0.6163], ["O", 0.6626, 0.0875, 0.8683], ["Be", 0.6895, 0.3982, 0.3856], ["O", 0.7505, 0.8799, 0.8495], ["O", 0.5741, 0.7093, 0.7511], ["O", 0.2917, 0.8302, 0.8544], ["Be", 0.4348, 0.189, 0.7332], ["Zr", 0.1186, 0.4824, 0.1498], ["O", 0.8409, 0.0837, 0.7021], ["Be", 0.701, 0.3622, 0.9308], ["O", 0.4686, 0.0591, 0.5107], ["O", 0.3793, 0.1895, 0.3384], ["Zr", 0.1105, 0.0557, 0.386], ["O", 0.9231, 0.0382, 0.3373], ["O", 0.0343, 0.4961, 0.3207], ["Zr", 0.0269, 0.0835, 0.6861], ["O", 0.6855, 0.5545, 0.1418], ["Be", 0.0331, 0.6032, 0.4106], ["O", 0.8859, 0.931, 0.0718], ["O", 0.1108, 0.7135, 0.4222], ["O", 0.4754, 0.9605, 0.2937], ["Be", 0.2181, 0.2363, 0.6126], ["O", 0.3828, 0.7525, 0.0956], ["Be", 0.2062, 0.2484, 0.8743], ["Be", 0.1451, 0.9461, 0.1624], ["O", 0.1098, 0.6309, 0.6957], ["O", 0.1386, 0.9093, 0.0306], ["O", 0.5631, 0.729, 0.2616], ["Zr", 0.9508, 0.8565, 0.9162], ["O", 0.8557, 0.7086, 0.2802], ["O", 0.4399, 0.4408, 0.0077], ["O", 0.5709, 0.1809, 0.6688], ["O", 0.6526, 0.3654, 0.5215], ["Zr", 0.7475, 0.7754, 0.6834]]}, "structure_after_r2scan": {"lattice_angstrom": [[10.977, -0.04, -0.233], [-0.04, 11.08, 0.245], [-0.233, 0.245, 11.128]], "sites_fractional": [["O", 0.6307, 0.0972, 0.1768], ["O", 0.9308, 0.605, 0.5008], ["O", 0.7246, 0.308, 0.8018], ["O", 0.5803, 0.7175, 0.9729], ["Be", 0.3308, 0.4841, 0.9193], ["O", 0.1924, 0.0661, 0.2134], ["Be", 0.3879, 0.4581, 0.3168], ["O", 0.3583, 0.2679, 0.6288], ["Be", 0.6998, 0.7865, 0.9349], ["O", 0.1835, 0.1, 0.5665], ["O", 0.6835, 0.5463, 0.3548], ["O", 0.1219, 0.3161, 0.1], ["Be", 0.52, 0.728, 0.6267], ["O", 0.2833, 0.9619, 0.4148], ["Be", 0.6088, 0.246, 0.1823], ["O", 0.3796, 0.04, 0.7571], ["Be", 0.489, 0.3152, 0.9928], ["Be", 0.6968, 0.6018, 0.0096], ["Be", 0.6199, 0.2098, 0.8046], ["Be", 0.4029, 0.0564, 0.3816], ["Zr", 0.0165, 0.7675, 0.5805], ["Zr", 0.2693, 0.2228, 0.1613], ["Zr", 0.8423, 0.5315, 0.2362], ["Be", 0.193, 0.7285, 0.3125], ["O", 0.07, 0.8908, 0.2709], ["Be", 0.6029, 0.9939, 0.2715], ["Zr", 0.5559, 0.0982, 0.0052], ["O", 0.3822, 0.6053, 0.847], ["Be", 0.4277, 0.7038, 0.2324], ["O", 0.9314, 0.8395, 0.7282], ["O", 0.0413, 0.7061, 0.932], ["Be", 0.3703, 0.8767, 0.345], ["O", 0.1558, 0.6772, 0.1853], ["O", 0.4752, 0.937, 0.9716], ["Zr", 0.2757, 0.6872, 0.7105], ["O", 0.6377, 0.2922, 0.0374], ["Zr", 0.906, 0.5617, 0.8958], ["Be", 0.7292, 0.01, 0.7755], ["O", 0.0957, 0.23, 0.3481], ["O", 0.9151, 0.399, 0.6133], ["O", 0.8298, 0.8199, 0.5146], ["O", 0.594, 0.3133, 0.3031], ["Zr", 0.8887, 0.8962, 0.2315], ["Be", 0.378, 0.9379, 0.8616], ["O", 0.6684, 0.9541, 0.6452], ["O", 0.4352, 0.2131, 0.0887], ["O", 0.0513, 0.008, 0.8543], ["O", 0.159, 0.3564, 0.5493], ["O", 0.6188, 0.7241, 0.5392], ["O", 0.9254, 0.1866, 0.5309], ["O", 0.1319, 0.2238, 0.7412], ["Be", 0.5944, 0.0653, 0.5877], ["Zr", 0.6999, 0.7292, 0.3859], ["O", 0.4501, 0.5534, 0.2288], ["O", 0.4, 0.4175, 0.4489], ["O", 0.334, 0.7501, 0.3239], ["O", 0.2897, 0.5205, 0.6403], ["O", 0.7188, 0.9223, 0.3293], ["O", 0.9432, 0.5122, 0.0888], ["Zr", 0.8177, 0.0158, 0.4792], ["Zr", 0.3199, 0.9615, 0.6021], ["Be", 0.483, 0.8041, 0.0238], ["Zr", 0.7718, 0.2684, 0.6313], ["O", 0.0042, 0.9638, 0.5318], ["Zr", 0.9971, 0.337, 0.4387], ["O", 0.3971, 0.7881, 0.611], ["Be", 0.149, 0.0322, 0.9558], ["O", 0.1775, 0.8475, 0.6435], ["O", 0.2212, 0.1475, 0.9696], ["O", 0.4896, 0.2343, 0.8656], ["O", 0.8373, 0.6143, 0.7123], ["O", 0.6838, 0.1339, 0.4893], ["O", 0.2453, 0.5467, 0.0262], ["O", 0.8054, 0.7057, 0.976], ["Zr", 0.5003, 0.2593, 0.4665], ["O", 0.0043, 0.4336, 0.8462], ["Be", 0.3178, 0.4083, 0.563], ["Be", 0.5929, 0.585, 0.2348], ["Be", 0.3765, 0.4885, 0.119], ["Zr", 0.2193, 0.7338, 0.0197], ["O", 0.8338, 0.3763, 0.3424], ["O", 0.7335, 0.4982, 0.9262], ["O", 0.2964, 0.4065, 0.2213], ["Be", 0.511, 0.6603, 0.8588], ["Zr", 0.1264, 0.4337, 0.7173], ["O", 0.2483, 0.383, 0.8523], ["Be", 0.8821, 0.5354, 0.6108], ["O", 0.6668, 0.0873, 0.8705], ["Be", 0.6908, 0.3951, 0.38], ["O", 0.7524, 0.8808, 0.8478], ["O", 0.5822, 0.7048, 0.7511], ["O", 0.2966, 0.8227, 0.8606], ["Be", 0.4362, 0.1879, 0.7324], ["Zr", 0.1216, 0.4801, 0.1505], ["O", 0.841, 0.0881, 0.7089], ["Be", 0.7047, 0.3626, 0.9294], ["O", 0.4635, 0.0617, 0.5184], ["O", 0.3777, 0.1893, 0.3389], ["Zr", 0.1077, 0.054, 0.3835], ["O", 0.9163, 0.0486, 0.3294], ["O", 0.0382, 0.4991, 0.3234], ["Zr", 0.0237, 0.0724, 0.6839], ["O", 0.6863, 0.554, 0.138], ["Be", 0.0317, 0.6062, 0.4097], ["O", 0.8801, 0.9335, 0.0633], ["O", 0.1172, 0.7111, 0.4298], ["O", 0.4736, 0.9618, 0.3068], ["Be", 0.2176, 0.2299, 0.616], ["O", 0.3843, 0.7553, 0.1007], ["Be", 0.203, 0.2478, 0.8709], ["Be", 0.1417, 0.9496, 0.1683], ["O", 0.0966, 0.6265, 0.6987], ["O", 0.144, 0.9116, 0.0393], ["O", 0.5734, 0.732, 0.2547], ["Zr", 0.9464, 0.8602, 0.9145], ["O", 0.8563, 0.715, 0.2754], ["O", 0.4358, 0.4385, 0.0093], ["O", 0.5761, 0.1832, 0.6687], ["O", 0.6611, 0.3648, 0.5182], ["Zr", 0.7449, 0.7809, 0.6823]]}, "run_times": ["r²SCAN and HSE06 on the channel's crystal in our DFT code (8 atoms): 28 s on 16 vCPUs (AMD EPYC).", "melt, quench and vibrations of the glass with PET-MAD, 6 runs (120 atoms): 2,564 to 3,360 s each on 4 vCPUs (AMD EPYC).", "r²SCAN relaxation of the glass in our DFT code, 6 runs (120 atoms): 174 to 343 s each on 16 vCPUs (AMD EPYC, Intel Xeon).", "levels of the glass in our DFT code, once with HSE06 and twice with dielectric-dependent PBE0, 6 runs (120 atoms): 174 to 747 s each on 16 vCPUs (AMD EPYC, Intel Xeon).", "melt and quench of the insulator on the channel with PET-MAD, 10 runs (268 atoms): 1,334 to 3,686 s each on 16 vCPUs (AMD EPYC).", "r²SCAN relaxation of the stack in our DFT code, 10 runs (268 atoms): 171 to 715 s each on 16 vCPUs (AMD EPYC, Intel Xeon)."]}